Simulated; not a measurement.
{"step": "MoO2Cl2* + Si* → MoO2Cl* + SiCl*", "covered_by": "Si*, 6 in the cell, or 5.4 a nm²", "face": "Mo(321)", "about": "Part of a network of reactions for the thermal atomic layer deposition of Mo on itself. The slab was cut from the crystal at rev-vdW-DF2's lattice (a = 3.149 Å), and is 8.2 Å thick, with its lowest 45% of atoms held. It has narrow (110) terraces, between close-packed steps. In rev-vdW-DF2's tests of this slab with Cl, CO and an adatom, a finer k-mesh than the energies' moved an energy of adsorption by up to 0.02 eV (0.9%), a wider cell (where the site was the same) by 0.010 eV (0.5%), and more held layers by 0.007 eV (0.4%), where the percentages are of those energies' mean size.", "method": "Plane-wave PAW DFT in our DFT code. rev-vdW-DF2 made the structures and vibrations, from starts that learned potentials proposed, and r²SCAN+rVV10, optB88-vdW and RPBE are single points on those structures. optB88-vdW is close kin to rev-vdW-DF2, so their agreement shows little. RPBE has no dispersion, so it binds large fragments too weakly, to the slab and to each other. A star marks what is adsorbed. Energies are electronic, with no zero-point energy unless they say so. PET-MAD ran with D3 dispersion. The slab is Mo66, with its lowest 30 atoms held, in a cell of 1.11 nm² by 25 Å, with a dipole correction. Its k-mesh is 2×2 shifted for structures and 3×3 for energies, which are extrapolated from a Gaussian smearing of 0.2 eV. Each energy had a search for lower electronic states. rev-vdW-DF2's also tested for a magnet, and the other methods have spin only where it found one. In a bond or a structure the slab's atoms are marked (s) and the layer's (l), and z is from the slab's highest atom under the layer alone. Atoms count as bonded within 1.22 times the sum of their covalent radii plus 0.1 Å, and hollows of different stacking aren't told apart. Wavenumbers are with the slab held still, so by the reduced mass the stretch of a bond to one of its atoms is too low, by up to about half where that atom is much the lighter. The layer is held still too, so the stretch of a heavy atom's bond to one of its light atoms can be several times too low. The layer serves as the surface. Its atoms stay near their places in the lowest arrangement found in which all touch the slab, and none of the slab's moves by over about 1.8 Å. Each energy is taken against that layer alone. Whatever the equation names is added to the whole layer. Whether such a layer would form, or last at a process's temperature, isn't tested here. Each reactant and product is at its lowest found, in a cell of its own with the whole layer.", "the_layer_alone_in_rev-vdW-DF2": {"copies_by_their_bonds": {"Si to 6 Mo": 6}, "contacts_of_bonding_length_between_copies": {"Si–Si": 6}}, "search": "The learned potential PET-MAD began 18 scans and 40 guesses with the bonds half made, and refined the lowest. DFT tried 2 of its lowest paths, and a lower one may exist. Moves between sites are taken to be faster than the step.", "known_errors": ["Against 15 barriers of small molecules on Ru, Rh, Ir and NiAl, derived from measurements (three are those of functionals that match molecular beams, one of them RPBE), the mean absolute error was 0.41 eV (46% of the mean size) in rev-vdW-DF2, 0.50 (55%) in r²SCAN+rVV10, 0.35 (39%) in optB88-vdW and 0.16 (18%) in RPBE. On average rev-vdW-DF2 put the 7 from the gas 0.56 eV (77%) too low, the 5 splittings on the surface 0.29 eV (31%) too low and the 3 recombinations 0.28 eV (22%) too high. In rev-vdW-DF2, 29 differences between them of over 0.2 eV (0.87 on average) were 58% off, and 86% had the right sign. So rev-vdW-DF2 missed our pass mark (0.2 eV and 25%, with differences under 50% off and 85% right in sign). RPBE met it. Trends between faces are barely tested. No measured case had a halogen, a precursor or a large ligand, or was on Mo or a silicide.", "In all 26 whole reactions that were checked against tabulated enthalpies (of metal halides, carbonyls and RuO₄), all four methods put the way from the gaseous precursor to the film too far uphill, by a mean 1.6 to 1.9 eV a molecule (47% to 57% of the mean size). Their spread doesn't show this error, and how it's shared among the steps is unknown.", "That check is of clean faces. Among spectators only two values were checked, water's binding among O on Ru and CO's barrier to burning among O on Rh (with 0.44 of a layer, against the measured 0.5), and the mean absolute error was 0.18 eV (20% of the mean size) in rev-vdW-DF2, 0.33 (37%) in r²SCAN+rVV10, 0.18 (21%) in optB88-vdW and 0.27 (30%) in RPBE. These are too few for a pass.", "A lower arrangement may exist. A fragment that is no step's reactant has seldom had such a start.", "Of 161 random states and tops on covered faces, a search twice as long from another seed found one lower by over 0.1 eV for 29 (18%), by 1.12 eV at most, and only a higher one for 25. It found one for 1 of the 2 that had none.", "In 14 random cases with no spin in the narrower cells, VASP's r²SCAN+rVV10 gave the saddles' heights over their two ends within 0.008 eV of this program's on average (1.0% of their mean size), and 0.04 eV at worst."], "outcome": "The top is a saddle that was converged on DFT's forces, with a negative curvature along its mode. DFT relaxations from its two sides gave the structures before and after it. Those could stop at 0.05 eV/Å, so either may be a shelf and no true minimum.", "top_above_the_reactants_eV": {"covered": {"r²SCAN+rVV10": 1.01, "RPBE": 0.84}, "clean": {"rev-vdW-DF2": 1.14, "r²SCAN+rVV10": 1.17, "optB88-vdW": 1.15, "RPBE": 0.98}}, "rise_of_the_top_from_the_clean_face_eV": {"rev-vdW-DF2": 3.13, "r²SCAN+rVV10": 3.49, "optB88-vdW": 3.05, "RPBE": 3.06, "range": "0.44 eV, 14% of their mean size (0.44 eV without RPBE)", "signs": "agree"}, "rates": {"about": "By transition-state theory, at kT/h over the highest in free energy of the top and the two sides, with no tunnelling, diffusion or count of equivalent paths. Where two fragments meet, a constant is per site, and is to be multiplied by both coverages. The adsorbate's atoms vibrate harmonically on a rigid slab, with imaginary modes and those under 50 cm⁻¹ raised to that, which understates the entropy of what is loosely bound. They leave out the layer's own vibrations and the entropy of its arrangements. The products apart have no energy here, so no rise to them is counted.", "°C": [200, 300, 400], "forward": {"rev-vdW-DF2_zero_point_change_to_the_top_eV": 0.0, "rev-vdW-DF2_prefactor_over_the_top_at_300_°C_per_s": "2.9e+12", "log10_rate_constant_per_s": {"rev-vdW-DF2": [2.5, 4.3, 5.5], "r²SCAN+rVV10": [1.7, 3.6, 4.9], "optB88-vdW": [2.5, 4.2, 5.5], "RPBE": [3.5, 5.1, 6.2], "range": [1.8, 1.5, 1.3], "range_without_RPBE": [0.8, 0.7, 0.6]}}}, "in_rev-vdW-DF2": {"apart": {"MoO2Cl2*": "Mo to 4 Mo and 2 Si; Cl to 1 Mo (×2); O to 1 Si (×2)", "Si*": "Si to 4 Mo and 1 Si"}, "along_the_path": {"before": {"eV_against_the_top_on_the_structures_mesh": -0.76, "parting_Mo1–Cl3_Å": 2.41, "forming_Cl3–Si6_Å": 3.35, "bonded": "Mo to 3 Mo and 2 Si; Cl to 2 Mo; Cl to 1 Mo; O to 1 Si (×2); Si to 3 Mo and 1 Si"}, "top": {"eV_against_the_top_on_the_structures_mesh": 0.0, "parting_Mo1–Cl3_Å": 2.58, "forming_Cl3–Si6_Å": 2.26, "bonded": "Mo to 4 Mo and 2 Si; Cl to 1 Mo; O to 1 Si (×2); Si to 4 Mo"}, "after": {"eV_against_the_top_on_the_structures_mesh": -0.32, "parting_Mo1–Cl3_Å": 3.79, "forming_Cl3–Si6_Å": 2.08, "bonded": "Mo to 4 Mo and 2 Si; Cl to 1 Mo; O to 1 Si (×2); Si to 3 Mo"}}, "at_the_top": {"bonds_to_the_slab_Å": {"Mo1–Mo(s)": [2.56, 3.1, 3.28, 3.43], "Mo1–Si(l)": [2.87, 2.89], "Cl2–Mo(s)": [2.47], "O4–Si(l)": [1.67], "O5–Si(l)": [1.65], "Si6–Mo(s)": [2.4, 2.5, 2.77, 2.97]}, "own_bonds_Å": {"Mo1–Cl2": 2.44, "Mo1–Cl3": 2.58, "Mo1–O4": 1.94, "Mo1–O5": 1.95, "Cl3–Si6": 2.26}, "bader_charge_e": -2.28, "bader_charges_e": {"Mo1": 1.32, "Cl2": -0.55, "Cl3": -0.64, "O4": -1.3, "O5": -1.34, "Si6": 0.22}, "work_function_eV": {"the_layer_alone": 4.76, "with_it": 5.05}, "wavenumbers_cm-1": "33i 77 94 100 115 152 165 190 211 231 248 284 302 371 495 526 595 641", "structure_Å": "Mo1 0.00 0.00 1.83; Cl2 0.08 2.32 2.58; Cl3 2.12 -0.45 3.24; O4 -1.91 0.14 2.16; O5 -0.25 -1.89 2.23; Si6 2.89 -1.62 1.47; Mo(s) -0.37 0.18 -0.70; Mo(s) 1.62 -1.68 -0.68; Mo(s) 0.69 2.54 0.19; Mo(s) 2.66 0.75 0.05; Si(l) -0.50 -2.65 0.78; Si(l) -2.63 -0.43 0.77; Mo(s) 3.66 -3.59 -0.63; Mo(s) 4.75 -1.07 0.05"}}, "notes": ["The equation's Si* is a further atom on the whole layer, which is often bound more weakly than the layer's own, and its coverage isn't the layer's. Handing the same piece to the layer's own atoms is another step, the plain splitting."], "doubts": ["Some of these results are doubtful; see the notes after them."], "notes_on_the_results": {"doubts": ["On PET-MAD 42 of 112 starts of MoO2Cl2* broke up, so it may split as it lands. Its state is only the lowest that stayed whole.", "In rev-vdW-DF2 2 of 5 starts of MoO2Cl2* on the clean face didn't stay as they were. The lowest of those became MoO2Cl* + Cl*, 0.04 eV above the given state, which may be short-lived.", "On PET-MAD 71 of 112 starts of MoO2Cl2* on the clean face broke up, so it may split as it lands. Its state is only the lowest that stayed whole."]}, "run_times": ["a search for a fragment's layers with the learned potential PET-MAD (92 atoms): 1,812 s on 16 vCPUs (AMD EPYC).", "anneals by molecular dynamics, and relaxations with a learned potential, and not DFT (72 atoms): 118 s on one shared H100.", "relaxations with a learned potential, and not DFT (72 atoms): 1 s on one shared H100.", "rev-vdW-DF2 relaxation of a slab in our DFT code, 3 runs (72 atoms): 41 to 80 s each on 16 vCPUs (AMD EPYC, Intel Xeon).", "rev-vdW-DF2 single point on a slab in our DFT code, with a search for lower electronic states, 3 runs (72 to 78 atoms): 23 to 705 s each on 16 vCPUs (AMD EPYC, Intel Xeon).", "a search for a fragment's poses with the learned potential PET-MAD (77 atoms): 1,205 s on 16 vCPUs (AMD EPYC).", "a search for a step's saddles with the learned potential PET-MAD (78 atoms): 1,744 s on 16 vCPUs (Intel Xeon).", "rev-vdW-DF2 search for a saddle and its ends in our DFT code, with the learned potential PET-MAD choosing the steps (78 atoms): 1,347 s on 16 vCPUs (AMD EPYC).", "r²SCAN+rVV10 single point on a slab in our DFT code, with a search for lower electronic states, 2 runs (72 to 78 atoms): 201 to 293 s each on 16 vCPUs (AMD EPYC, Intel Xeon).", "optB88-vdW single point on a slab in our DFT code, with a search for lower electronic states, 2 runs (72 to 78 atoms): 59 to 121 s each on 16 vCPUs (Intel Xeon).", "RPBE single point on a slab in our DFT code, with a search for lower electronic states, 2 runs (72 to 78 atoms): 57 to 104 s each on 16 vCPUs (AMD EPYC, Intel Xeon).", "rev-vdW-DF2 force constants of an adsorbate by finite differences in our DFT code (78 atoms): 582 s on 16 vCPUs (AMD EPYC)."]}